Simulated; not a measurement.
{"material": "monolayer α-In₂Se₃ (tetrahedral In down) on Ti(10-11)", "family": "contacts to monolayer semiconductors", "design": {"channel": "tetra-down-In2Se3", "contact": "Ti", "face": "(10-11)"}, "system": "monolayer α-In₂Se₃ (tetrahedral In down) on Ti(10-11)", "channel": "α-In₂Se₃ (tetrahedral In down)", "contact": "Ti", "contact_structure": "hcp", "contact_face": "(10-11)", "method": "One unstrained sheet on a slab of the contact, relaxed in r²SCAN+rVV10 by our DFT code, with 0.1 eV of Gaussian smearing, from a structure that the learned potential PET-MAD had chosen and relaxed. The free sheet's HSE06 band edges, with spin–orbit shifts from r²SCAN in VASP, are placed by the electrostatic potential at the sheet's innermost atoms. The values are the cells' weighted mean.", "check_against_measurements": {"summary": "Against published spectra of 18 monolayers on clean conductors (such as those of Bruix et al.), hole barriers were 0.20 eV off (root mean square, and 0.64 at worst), and the change from one channel to another 0.13 eV off, while three monolayer transistors' electron barriers (Xing et al. and Liu et al.) were 0.16 to 0.63 eV under the calculated ones. The change from one contact to another is much less sure: in those spectra it was 0.23 eV off, no better than predicting no change (0.20), and in devices, mostly of thicker flakes that were calculated as one sheet, it was 0.34 eV off against 0.42, a gain that rests on one laboratory's series, with only 5 of 14 large calculated changes measured at half their size or more. One more measured contact gave no result, as its relaxation didn't settle. A later comparison, with one spectrum each of MoSSe, WSSe, PtTe₂, phosphorene, arsenene and PbI₂ (such as that of Sakano et al.), was worse: their hole barriers were 0.38 eV off (0.73 for phosphorene), and a change of channel 0.41 eV, against 0.73 for predicting none. Beyond those, only the dichalcogenides of Mo and W, PtSe₂, InSe and GaSe were compared. The other properties, the metallic compounds and most of the other contacts weren't.", "properties": {"electron barrier": {"bar": "missed, with an error of 0.23 eV in a change of contact in spectra, against 0.20 for predicting no change, though it met the bar in devices and, over all the spectra, for a change of channel", "least_change_taken_as_resolved": "0.45 eV"}, "hole barrier": {"bar": "missed, with an error of 0.23 eV in a change of contact in spectra, against 0.20 for predicting no change, though it met the bar in devices and, over all the spectra, for a change of channel", "least_change_taken_as_resolved": "0.45 eV"}}, "failed": {"a barrier's change between two contacts, against spectra": "an error in a change of 0.23 eV, against a bar of 0.40 and 0.20 for predicting no change, though it beat that against devices"}}, "limits": "This is an ideal, clean and static contact to an undoped sheet, unlike a metal that is evaporated straight onto one. The free sheet's edges are moved rigidly, which leaves out the contact's screening of the gap and the mixing of their states. Barriers read from transistors can be far lower. Only pure Fe, Co and Ni have spin, and no charge density wave is looked for, though a contact's free top layer can relax into one. The sheet can shift one thin slab's work function by up to about 0.3 eV.", "notes": ["its edges are moved with the potential at its middle, so once carriers enter a band that lies on one side, the barriers can be off by about 0.3 eV"], "caution": "Some of these results are doubtful; see the notes after them.", "definitions": "The electron barrier is the sheet's conduction edge less the Fermi level, and the hole barrier the Fermi level less its valence edge. The spacing is between the two facing planes of atoms. The work of separation parts the two without letting either relax.", "free_sheet": {"structure": "α", "lattice_A": [4.028, 4.028], "ionisation_energy_eV": 5.498, "electron_affinity_eV": 3.96}, "values": {"electron_barrier_eV": 0.481, "hole_barrier_eV": 1.057, "work_function_of_slab_underside_eV": 4.006, "vacuum_level_change_on_adding_sheet_eV": 1.332, "rigid_work_of_separation_J_per_m2": 6.031, "spacing_between_outer_planes_A": 1.294}, "cells": [{"contact_thickness": "8 planes", "contact_strains": [0.0318, -0.0081], "area_A2": 126.45, "weight": 0.5, "values": {"electron_barrier_eV": 0.643, "hole_barrier_eV": 0.895, "work_function_of_slab_underside_eV": 4.007, "vacuum_level_change_on_adding_sheet_eV": 1.27, "rigid_work_of_separation_J_per_m2": 6.293, "spacing_between_outer_planes_A": 1.353}, "largest_force_eV_per_A": 0.01, "structure_from_learned_potential": {"cell_A": [[12.083, 0.0, 0.0], [-6.042, 10.465, 0.0], [0.0, 0.0, 30.414]], "symbols": ["Se", "In", "Se", "In", "Se", "Se", "In", "Se", "In", "Se", "Se", "In", "Se", "In", "Se", "Se", "In", "Se", "In", "Se", "Se", "In", "Se", "In", "Se", "Se", "In", "Se", "In", "Se", "Se", "In", "Se", "In", "Se", "Se", "In", "Se", "In", "Se", "Se", "In", "Se", "In", "Se", "Ti", "Ti", "Ti", "Ti", "Ti", "Ti", "Ti", "Ti", "Ti", "Ti", "Ti", "Ti", "Ti", "Ti", "Ti", "Ti", "Ti", "Ti", "Ti", "Ti", "Ti", "Ti", "Ti", "Ti", "Ti", "Ti", "Ti", "Ti", "Ti", "Ti", "Ti", "Ti", "Ti", "Ti", "Ti", "Ti", "Ti", "Ti", "Ti", "Ti", "Ti", "Ti", "Ti", "Ti", "Ti", "Ti", "Ti", "Ti", "Ti", "Ti", "Ti", "Ti", "Ti", "Ti", "Ti", "Ti", "Ti", "Ti", "Ti", "Ti", "Ti", "Ti", "Ti", "Ti"], "positions_A": [[-1.03, -1.036, 15.433], [-1.559, 1.477, 17.742], [0.442, 2.451, 19.631], [2.21, 1.576, 21.59], [0.166, 0.386, 22.879], [-2.884, 3.556, 15.652], [-0.996, 5.701, 16.228], [-1.479, 6.098, 20.271], [-0.079, 5.304, 22.391], [-1.996, 3.729, 23.155], [-4.488, 6.556, 15.627], [-5.287, 8.839, 18.135], [-3.189, 9.776, 19.96], [-2.029, 8.663, 22.084], [-3.954, 7.282, 23.156], [3.245, -0.341, 15.346], [4.262, 2.682, 16.933], [4.501, 2.841, 20.368], [6.048, 1.737, 22.378], [3.986, 0.537, 23.399], [1.07, 2.565, 15.24], [0.278, 4.88, 18.615], [2.428, 6.24, 19.498], [4.175, 4.891, 22.206], [1.968, 3.854, 23.14], [0.887, 7.643, 15.646], [-1.657, 8.189, 18.156], [0.559, 9.558, 19.368], [2.169, 8.638, 21.445], [0.223, 7.776, 23.179], [7.575, 0.659, 15.209], [6.55, 1.649, 18.473], [8.606, 2.909, 19.651], [10.303, 1.606, 21.456], [8.249, 0.455, 22.846], [5.886, 3.446, 14.596], [4.739, 5.152, 18.441], [6.627, 6.456, 19.865], [8.273, 5.015, 21.613], [6.371, 4.103, 23.414], [4.261, 6.116, 14.818], [2.722, 8.609, 17.757], [4.391, 9.654, 19.87], [6.111, 8.42, 21.796], [3.996, 7.371, 22.994], [5.19, 1.123, 14.14], [3.496, 3.798, 14.108], [0.107, 0.508, 13.944], [2.14, 6.625, 13.796], [-1.343, 2.818, 13.883], [0.82, 9.218, 13.79], [-2.892, 5.512, 13.997], [-4.452, 8.436, 14.06], [7.963, 2.713, 13.536], [6.412, 5.594, 13.493], [2.59, 1.316, 13.427], [4.816, 8.108, 13.345], [0.962, 4.122, 13.286], [9.476, 0.167, 13.493], [-0.524, 6.657, 13.422], [-1.902, 9.211, 13.236], [7.089, 0.604, 11.711], [5.578, 3.221, 11.711], [-4.24, 9.761, 11.711], [4.068, 5.837, 11.711], [0.292, 1.913, 11.711], [2.558, 8.453, 11.711], [-1.219, 4.529, 11.711], [-2.729, 7.145, 11.711], [9.529, 2.013, 11.271], [8.018, 4.63, 11.271], [4.242, 0.705, 11.271], [6.508, 7.246, 11.271], [2.732, 3.321, 11.271], [4.998, 9.862, 11.271], [1.222, 5.938, 11.271], [-0.289, 8.554, 11.271], [2.849, 10.366, 9.482], [7.381, 2.517, 9.482], [-2.437, 9.058, 9.482], [5.87, 5.133, 9.482], [2.094, 1.209, 9.482], [4.36, 7.749, 9.482], [0.584, 3.825, 9.482], [-0.927, 6.441, 9.482], [-0.752, 1.31, 9.019], [-2.263, 3.926, 9.019], [6.045, 0.002, 9.019], [-3.773, 6.542, 9.019], [4.534, 2.618, 9.019], [-5.284, 9.158, 9.019], [3.024, 5.234, 9.019], [1.513, 7.85, 9.019], [4.652, 9.662, 7.387], [9.183, 1.814, 7.387], [-0.635, 8.354, 7.387], [7.672, 4.43, 7.387], [3.896, 0.505, 7.387], [6.162, 7.046, 7.387], [2.386, 3.122, 7.387], [0.876, 5.738, 7.387], [1.05, 0.606, 7.0], [-0.46, 3.222, 7.0], [1.805, 9.763, 7.0], [-1.971, 5.838, 7.0], [6.337, 1.914, 7.0], [-3.481, 8.455, 7.0], [4.826, 4.53, 7.0], [3.316, 7.147, 7.0]]}, "structure_after_dft": {"cell_A": [[12.083, 0.0, 0.0], [-6.042, 10.465, 0.0], [0.0, 0.0, 30.414]], "symbols": ["Se", "In", "Se", "In", "Se", "Se", "In", "Se", "In", "Se", "Se", "In", "Se", "In", "Se", "Se", "In", "Se", "In", "Se", "Se", "In", "Se", "In", "Se", "Se", "In", "Se", "In", "Se", "Se", "In", "Se", "In", "Se", "Se", "In", "Se", "In", "Se", "Se", "In", "Se", "In", "Se", "Ti", "Ti", "Ti", "Ti", "Ti", "Ti", "Ti", "Ti", "Ti", "Ti", "Ti", "Ti", "Ti", "Ti", "Ti", "Ti", "Ti", "Ti", "Ti", "Ti", "Ti", "Ti", "Ti", "Ti", "Ti", "Ti", "Ti", "Ti", "Ti", "Ti", "Ti", "Ti", "Ti", "Ti", "Ti", "Ti", "Ti", "Ti", "Ti", "Ti", "Ti", "Ti", "Ti", "Ti", "Ti", "Ti", "Ti", "Ti", "Ti", "Ti", "Ti", "Ti", "Ti", "Ti", "Ti", "Ti", "Ti", "Ti", "Ti", "Ti", "Ti", "Ti", "Ti", "Ti"], "positions_A": [[-0.91, -0.985, 15.414], [-2.066, 1.641, 18.139], [0.442, 2.503, 19.24], [1.627, 1.995, 21.637], [-0.483, 0.883, 22.938], [-2.909, 3.672, 15.661], [-0.127, 5.151, 15.798], [-1.66, 6.14, 19.858], [-0.648, 5.661, 22.181], [-2.571, 4.465, 23.508], [-4.565, 6.596, 15.546], [-5.274, 8.539, 18.212], [-3.622, 10.031, 20.16], [-2.701, 9.195, 22.462], [-4.697, 7.758, 23.236], [3.035, -0.242, 15.318], [3.02, 1.706, 18.02], [4.208, 2.89, 20.432], [5.36, 2.166, 22.695], [3.231, 1.036, 23.698], [1.127, 2.538, 15.251], [0.29, 5.009, 18.528], [2.524, 6.146, 19.266], [3.681, 5.459, 21.633], [1.501, 4.397, 22.856], [-0.192, 7.972, 15.354], [-1.783, 8.564, 18.326], [0.609, 9.67, 19.502], [1.404, 9.127, 21.884], [-0.539, 8.027, 23.33], [7.548, 0.666, 15.344], [6.386, 1.84, 18.438], [8.329, 3.098, 20.127], [9.46, 2.136, 22.225], [7.481, 0.837, 23.424], [5.734, 3.417, 14.7], [4.774, 4.709, 18.054], [6.043, 6.369, 20.036], [7.535, 5.294, 21.914], [5.5, 4.614, 23.515], [4.098, 6.161, 14.811], [2.592, 8.517, 17.675], [4.504, 9.667, 19.465], [5.503, 8.911, 21.762], [3.388, 7.823, 22.932], [5.049, 1.123, 14.183], [3.41, 3.856, 14.019], [0.003, 0.624, 13.831], [1.939, 6.817, 13.886], [-1.405, 2.956, 13.84], [0.729, 9.489, 13.65], [-2.999, 5.534, 13.938], [-4.578, 8.452, 13.958], [7.858, 2.602, 13.578], [6.307, 5.546, 13.477], [2.519, 1.31, 13.35], [4.752, 8.1, 13.344], [0.923, 4.151, 13.293], [9.403, 0.171, 13.477], [-0.603, 6.548, 13.294], [-1.916, 9.112, 13.348], [7.089, 0.604, 11.617], [5.578, 3.221, 11.617], [-4.24, 9.761, 11.617], [4.068, 5.837, 11.617], [0.292, 1.913, 11.617], [2.558, 8.453, 11.617], [-1.219, 4.529, 11.617], [-2.729, 7.145, 11.617], [9.529, 2.013, 11.262], [8.018, 4.63, 11.262], [4.242, 0.705, 11.262], [6.508, 7.246, 11.262], [2.732, 3.321, 11.262], [4.998, 9.862, 11.262], [1.222, 5.938, 11.262], [-0.289, 8.554, 11.262], [2.849, 10.366, 9.437], [7.381, 2.517, 9.437], [-2.437, 9.058, 9.437], [5.87, 5.133, 9.437], [2.094, 1.209, 9.437], [4.36, 7.749, 9.437], [0.584, 3.825, 9.437], [-0.927, 6.441, 9.437], [-0.752, 1.31, 9.036], [-2.263, 3.926, 9.036], [6.045, 0.002, 9.036], [-3.773, 6.542, 9.036], [4.534, 2.618, 9.036], [-5.284, 9.158, 9.036], [3.024, 5.234, 9.036], [1.513, 7.85, 9.036], [4.652, 9.662, 7.331], [9.183, 1.814, 7.331], [-0.635, 8.354, 7.331], [7.672, 4.43, 7.331], [3.896, 0.505, 7.331], [6.162, 7.046, 7.331], [2.386, 3.122, 7.331], [0.876, 5.738, 7.331], [1.05, 0.606, 6.937], [-0.46, 3.222, 6.937], [1.805, 9.763, 6.937], [-1.971, 5.838, 6.937], [6.337, 1.914, 6.937], [-3.481, 8.455, 6.937], [4.826, 4.53, 6.937], [3.316, 7.147, 6.937]]}}, {"contact_thickness": "10 planes", "contact_strains": [0.0318, -0.0081], "area_A2": 126.45, "weight": 0.5, "values": {"electron_barrier_eV": 0.319, "hole_barrier_eV": 1.219, "work_function_of_slab_underside_eV": 4.005, "vacuum_level_change_on_adding_sheet_eV": 1.395, "rigid_work_of_separation_J_per_m2": 5.768, "spacing_between_outer_planes_A": 1.235}, "largest_force_eV_per_A": 0.019, "structure_from_learned_potential": {"cell_A": [[12.083, 0.0, 0.0], [-6.042, 10.465, 0.0], [0.0, 0.0, 32.394]], "symbols": ["Se", "In", "Se", "In", "Se", "Se", "In", "Se", "In", "Se", "Se", "In", "Se", "In", "Se", "Se", "In", "Se", "In", "Se", "Se", "In", "Se", "In", "Se", "Se", "In", "Se", "In", "Se", "Se", "In", "Se", "In", "Se", "Se", "In", "Se", "In", "Se", "Se", "In", "Se", "In", "Se", "Ti", "Ti", "Ti", "Ti", "Ti", "Ti", "Ti", "Ti", "Ti", "Ti", "Ti", "Ti", "Ti", "Ti", "Ti", "Ti", "Ti", "Ti", "Ti", "Ti", "Ti", "Ti", "Ti", "Ti", "Ti", "Ti", "Ti", "Ti", "Ti", "Ti", "Ti", "Ti", "Ti", "Ti", "Ti", "Ti", "Ti", "Ti", "Ti", "Ti", "Ti", "Ti", "Ti", "Ti", "Ti", "Ti", "Ti", "Ti", "Ti", "Ti", "Ti", "Ti", "Ti", "Ti", "Ti", "Ti", "Ti", "Ti", "Ti", "Ti", "Ti", "Ti", "Ti", "Ti", "Ti", "Ti", "Ti", "Ti", "Ti", "Ti", "Ti", "Ti", "Ti", "Ti", "Ti", "Ti", "Ti", "Ti", "Ti", "Ti"], "positions_A": [[3.406, 8.745, 17.451], [4.592, 11.338, 19.557], [4.595, 12.127, 22.127], [6.851, 11.074, 23.626], [4.989, 9.762, 25.15], [2.176, 12.213, 17.614], [0.48, 14.828, 21.034], [2.815, 15.884, 21.844], [4.823, 14.603, 23.672], [3.101, 13.385, 25.394], [1.668, 16.635, 17.823], [0.549, 19.353, 19.366], [0.708, 19.102, 22.012], [2.615, 17.885, 23.686], [0.738, 16.794, 25.197], [8.194, 9.812, 16.79], [9.162, 10.325, 20.129], [8.701, 12.31, 21.888], [10.864, 11.07, 23.761], [8.839, 9.788, 24.903], [6.602, 12.456, 16.82], [6.832, 13.515, 20.162], [6.695, 15.56, 21.894], [8.84, 14.684, 23.679], [6.845, 13.398, 24.967], [5.038, 15.434, 17.518], [3.932, 17.499, 19.781], [5.07, 19.729, 21.623], [7.057, 18.253, 24.139], [4.856, 17.019, 24.863], [11.53, 9.072, 17.62], [13.356, 10.558, 20.388], [12.848, 12.622, 22.346], [15.012, 11.014, 24.054], [12.856, 10.119, 25.335], [10.108, 12.306, 17.892], [11.942, 14.479, 18.328], [10.414, 16.028, 21.869], [12.881, 14.256, 24.628], [10.572, 13.29, 25.267], [8.541, 15.325, 17.97], [7.369, 17.656, 20.037], [8.656, 19.221, 22.254], [10.8, 17.963, 23.771], [8.904, 16.829, 25.297], [5.765, 1.047, 16.274], [4.0, 3.87, 16.149], [-0.37, -0.302, 16.884], [2.522, 6.51, 16.165], [-1.729, 2.646, 16.317], [1.229, 8.946, 16.007], [-2.973, 5.255, 16.004], [-4.608, 7.709, 15.977], [7.72, 2.883, 15.467], [6.214, 5.343, 15.641], [2.736, 1.484, 15.693], [4.77, 7.961, 15.489], [1.009, 4.207, 15.855], [9.222, 0.271, 15.675], [-0.44, 6.774, 15.712], [-1.891, 9.272, 15.502], [7.089, 0.604, 13.9], [5.578, 3.221, 13.9], [-4.24, 9.761, 13.9], [4.068, 5.837, 13.9], [0.292, 1.913, 13.9], [2.558, 8.453, 13.9], [-1.219, 4.529, 13.9], [-2.729, 7.145, 13.9], [9.529, 2.013, 13.491], [8.018, 4.63, 13.491], [4.242, 0.705, 13.491], [6.508, 7.246, 13.491], [2.732, 3.321, 13.491], [4.998, 9.862, 13.491], [1.222, 5.938, 13.491], [-0.289, 8.554, 13.491], [2.849, 10.366, 11.711], [7.381, 2.517, 11.711], [-2.437, 9.058, 11.711], [5.87, 5.133, 11.711], [2.094, 1.209, 11.711], [4.36, 7.749, 11.711], [0.584, 3.825, 11.711], [-0.927, 6.441, 11.711], [-0.752, 1.31, 11.254], [-2.263, 3.926, 11.254], [6.045, 0.002, 11.254], [-3.773, 6.542, 11.254], [4.534, 2.618, 11.254], [-5.284, 9.158, 11.254], [3.024, 5.234, 11.254], [1.513, 7.85, 11.254], [4.652, 9.662, 9.475], [9.183, 1.814, 9.475], [-0.635, 8.354, 9.475], [7.672, 4.43, 9.475], [3.896, 0.505, 9.475], [6.162, 7.046, 9.475], [2.386, 3.122, 9.475], [0.876, 5.738, 9.475], [1.05, 0.606, 9.031], [-0.46, 3.222, 9.031], [1.805, 9.763, 9.031], [-1.971, 5.838, 9.031], [6.337, 1.914, 9.031], [-3.481, 8.455, 9.031], [4.826, 4.53, 9.031], [3.316, 7.147, 9.031], [6.454, 8.958, 7.396], [10.985, 1.11, 7.396], [1.167, 7.65, 7.396], [9.475, 3.726, 7.396], [-0.343, 10.266, 7.396], [7.964, 6.342, 7.396], [4.188, 2.418, 7.396], [2.678, 5.034, 7.396], [-3.19, 10.367, 7.0], [1.342, 2.519, 7.0], [3.608, 9.059, 7.0], [-0.169, 5.135, 7.0], [8.139, 1.211, 7.0], [-1.679, 7.751, 7.0], [6.628, 3.827, 7.0], [5.118, 6.443, 7.0]]}, "structure_after_dft": {"cell_A": [[12.083, 0.0, 0.0], [-6.042, 10.465, 0.0], [0.0, 0.0, 32.394]], "symbols": ["Se", "In", "Se", "In", "Se", "Se", "In", "Se", "In", "Se", "Se", "In", "Se", "In", "Se", "Se", "In", "Se", "In", "Se", "Se", "In", "Se", "In", "Se", "Se", "In", "Se", "In", "Se", "Se", "In", "Se", "In", "Se", "Se", "In", "Se", "In", "Se", "Se", "In", "Se", "In", "Se", "Ti", "Ti", "Ti", "Ti", "Ti", "Ti", "Ti", "Ti", "Ti", "Ti", "Ti", "Ti", "Ti", "Ti", "Ti", "Ti", "Ti", "Ti", "Ti", "Ti", "Ti", "Ti", "Ti", "Ti", "Ti", "Ti", "Ti", "Ti", "Ti", "Ti", "Ti", "Ti", "Ti", "Ti", "Ti", "Ti", "Ti", "Ti", "Ti", "Ti", "Ti", "Ti", "Ti", "Ti", "Ti", "Ti", "Ti", "Ti", "Ti", "Ti", "Ti", "Ti", "Ti", "Ti", "Ti", "Ti", "Ti", "Ti", "Ti", "Ti", "Ti", "Ti", "Ti", "Ti", "Ti", "Ti", "Ti", "Ti", "Ti", "Ti", "Ti", "Ti", "Ti", "Ti", "Ti", "Ti", "Ti", "Ti", "Ti", "Ti"], "positions_A": [[3.381, 8.777, 17.501], [5.116, 11.219, 19.364], [5.125, 11.772, 21.95], [7.232, 10.586, 23.437], [5.328, 9.371, 24.945], [1.97, 11.842, 17.577], [1.122, 14.104, 20.66], [3.38, 15.223, 21.66], [5.064, 14.015, 23.66], [3.36, 12.779, 25.261], [1.926, 16.753, 18.07], [-0.151, 18.474, 18.991], [1.098, 18.647, 21.687], [3.15, 17.503, 23.336], [1.352, 16.32, 24.989], [8.276, 9.837, 17.145], [9.18, 9.582, 20.109], [9.294, 11.832, 21.912], [11.182, 10.654, 23.791], [9.159, 9.3, 24.801], [6.628, 12.472, 16.695], [7.633, 13.054, 19.989], [7.524, 15.556, 21.315], [9.311, 14.054, 23.799], [7.173, 12.929, 24.85], [5.062, 15.248, 17.502], [5.265, 16.462, 20.066], [5.191, 18.743, 21.629], [7.325, 17.647, 23.451], [5.266, 16.437, 24.651], [11.28, 8.159, 17.811], [13.198, 9.752, 20.116], [13.236, 11.928, 22.172], [15.356, 10.53, 23.732], [13.232, 9.422, 24.936], [10.14, 12.484, 17.921], [12.343, 14.363, 18.066], [11.172, 15.246, 22.042], [13.24, 13.797, 24.35], [11.074, 12.811, 25.379], [8.502, 15.531, 17.839], [9.865, 16.773, 20.199], [9.079, 18.934, 21.762], [11.411, 17.492, 23.71], [9.232, 16.467, 24.904], [5.667, 1.205, 16.138], [4.02, 4.003, 16.195], [-0.312, -0.306, 16.79], [2.366, 6.813, 16.096], [-1.804, 2.452, 16.488], [0.985, 9.347, 16.709], [-3.0, 5.2, 16.1], [-4.537, 7.758, 16.103], [7.759, 2.897, 15.542], [6.305, 5.347, 15.676], [2.747, 1.433, 15.714], [4.836, 7.904, 15.556], [0.989, 4.259, 15.82], [9.22, 0.141, 15.63], [-0.475, 6.716, 15.732], [-1.837, 9.305, 15.693], [7.089, 0.604, 13.974], [5.578, 3.221, 13.974], [-4.24, 9.761, 13.974], [4.068, 5.837, 13.974], [0.292, 1.913, 13.974], [2.558, 8.453, 13.974], [-1.219, 4.529, 13.974], [-2.729, 7.145, 13.974], [9.529, 2.013, 13.561], [8.018, 4.63, 13.561], [4.242, 0.705, 13.561], [6.508, 7.246, 13.561], [2.732, 3.321, 13.561], [4.998, 9.862, 13.561], [1.222, 5.938, 13.561], [-0.289, 8.554, 13.561], [2.849, 10.366, 11.778], [7.381, 2.517, 11.778], [-2.437, 9.058, 11.778], [5.87, 5.133, 11.778], [2.094, 1.209, 11.778], [4.36, 7.749, 11.778], [0.584, 3.825, 11.778], [-0.927, 6.441, 11.778], [-0.752, 1.31, 11.354], [-2.263, 3.926, 11.354], [6.045, 0.002, 11.354], [-3.773, 6.542, 11.354], [4.534, 2.618, 11.354], [-5.284, 9.158, 11.354], [3.024, 5.234, 11.354], [1.513, 7.85, 11.354], [4.652, 9.662, 9.565], [9.183, 1.814, 9.565], [-0.635, 8.354, 9.565], [7.672, 4.43, 9.565], [3.896, 0.505, 9.565], [6.162, 7.046, 9.565], [2.386, 3.122, 9.565], [0.876, 5.738, 9.565], [1.05, 0.606, 9.154], [-0.46, 3.222, 9.154], [1.805, 9.763, 9.154], [-1.971, 5.838, 9.154], [6.337, 1.914, 9.154], [-3.481, 8.455, 9.154], [4.826, 4.53, 9.154], [3.316, 7.147, 9.154], [6.454, 8.958, 7.46], [10.985, 1.11, 7.46], [1.167, 7.65, 7.46], [9.475, 3.726, 7.46], [-0.343, 10.266, 7.46], [7.964, 6.342, 7.46], [4.188, 2.418, 7.46], [2.678, 5.034, 7.46], [-3.19, 10.367, 7.056], [1.342, 2.519, 7.056], [3.608, 9.059, 7.056], [-0.169, 5.135, 7.056], [8.139, 1.211, 7.056], [-1.679, 7.751, 7.056], [6.628, 3.827, 7.056], [5.118, 6.443, 7.056]]}}], "notes_on_the_results": {"notes": ["in the first cell, the contact's top atoms have rearranged, by up to 0.55 Å over the learned potential's relaxation and DFT's, while the slab's underside was held flat, so the barriers and the step in the vacuum level include any change that this makes in the contact", "in the first cell, the atoms of the sheet's lowest plane lie from 0.79 to 1.75 Å over the contact's top plane, and the barriers are means over places that differ by up to 0.38 eV", "in the second cell, the contact's top atoms have rearranged, by up to 0.65 Å over the learned potential's relaxation and DFT's, while the slab's underside was held flat, so the barriers and the step in the vacuum level include any change that this makes in the contact", "in the second cell, the atoms of the sheet's lowest plane lie from 0.37 to 1.74 Å over the contact's top plane, and the barriers are means over places that differ by up to 0.36 eV", "the sheet is polar, so its ionisation energy and affinity are those of the side that faces the contact; on the free sheet's far side the vacuum level differs from that side's by +1.36 eV, in r²SCAN", "a bond in the sheet has changed by over 10%, so the barriers only say where the free sheet's edges would lie"]}, "run_times": ["starting structure from the learned potential PET-MAD, 2 runs (109 to 125 atoms): 138 to 142 s each on 16 vCPUs (AMD EPYC).", "r²SCAN+rVV10 relaxation in our DFT code, 4 runs (109 to 125 atoms): 3,194 to 5,716 s each on 60 vCPUs (AMD EPYC, Intel Xeon).", "r²SCAN+rVV10 single point in our DFT code, 2 runs (109 to 125 atoms): 284 to 393 s each on 60 vCPUs (AMD EPYC, Intel Xeon).", "r²SCAN+rVV10 single points on the whole and its two parts in our DFT code, 2 runs (109 to 125 atoms): 375 to 414 s each on 60 vCPUs (AMD EPYC, Intel Xeon)."]}